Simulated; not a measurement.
{"title": "Later ligand exchange, on amorphous SiO₂ with 4.1 OH per nm²: first SnI₄ binds at O–H and loses I as HI; and in this step the grafted group loses I as HI to another O–H", "sort": "later ligand exchange", "process": "Steps of this sort occur in a precursor's half-cycle of atomic layer deposition. These molecules and this surface are one of many combinations that were calculated for comparison, and need not be a working process.", "equation": "O–H* + O–SnI₃* → (O)₂SnI₂* + HI", "notation": "A star marks what is bound to the surface. The atoms before a grafted atom count the surface's hydrogens that its ligands have taken, and it may be bonded to more.", "surface": "amorphous SiO₂ with 4.1 OH per nm², carrying the product of O–H* + SnI₄ → O–SnI₃* + HI. Its Sn atom is bonded to one O of the face's own", "molecules": ["SnI₄, tin tetraiodide", "HI, hydrogen iodide"], "series": [{"series": "on several surfaces: first SnI₄ binds at X–H and loses I as HI; and in this step the grafted group loses I as HI to another X–H", "what_changes": "the surface", "here": "amorphous SiO₂ with 4.1 OH per nm²"}, {"series": "on amorphous SiO₂ with 4.1 OH per nm²: first MI₄ binds at O–H and loses I as HI; and in this step the grafted group loses I as HI to another O–H", "what_changes": "the central atom M", "here": "Sn"}, {"series": "on amorphous SiO₂ with 4.1 OH per nm²: first SnL₄ binds at O–H and loses L as HL; and in this step the grafted group loses L as HL to another O–H", "what_changes": "the ligand L", "here": "I"}], "method": {"slab": "The slab was cut from a glass that the learned potential PET-MAD-S 1.6 quenched from the melt, and that r²SCAN+rVV10 relaxed to zero stress. Its lower part is held, and the cut bonds there are capped with H or OH. That potential chose which silanols to condense, and annealed the top, and r²SCAN+rVV10 then chose among several forms. This is one patch of 1.5 nm² of one glass, whose sites differ from each other and from other patches'. It has strained small rings, and hollows about 5 Å deep. The first exchange was kept to silanols with another Si's within 3.2 Å, so that a second is in reach. For this record DFT relaxed all but the 34 held atoms of the slab's 104 (SnSi₂₉H₁₁O₆₀I₃), in a periodic cell of 12.05 by 12.04 Å at 91° (1.45 nm²) that is 25 Å high. Any DFT that went into making the slab beforehand, as for its lattice constants, was done in our DFT code, another plane-wave PAW code.", "dft": "Plane-wave PAW DFT in VASP 6.6.1, with a cutoff of 500 eV, the Γ point alone, Gaussian smearing of 0.01 eV and a dipole correction. Each gas is one molecule in a box, at the same cutoff. The PAW datasets are VASP's H_GW, I, O_GW_new, Si and Sn_d, whose projectors are applied in real space on slabs. Structures were converged on r²SCAN+rVV10's own forces, to 0.03 eV/Å unless a doubt says otherwise, by our optimiser, in which a learned potential only chooses the next point. Each energy is then a single point from a fresh start, with its total moment held at a whole number. Where a closed shell on a slab had orbitals that polarise easily, or a narrow gap, a start with opposed moments was tried too, and a triplet if that won, if the gap was narrow or, in r²SCAN+rVV10, if one atom had filled and empty levels close together. A molecule with a small gap was tried at other total moments. Other methods began from r²SCAN+rVV10's moments, and on a slab kept an open shell's total. The lowest state is given, and that search can miss a lower one. The values in HSE06-D3(BJ), rev-vdW-DF2 and RPBE are such single points on r²SCAN+rVV10's structures, and not those methods' own minima or saddles. RPBE has no dispersion term, so can put a state that dispersion binds, as it does a large adsorbed molecule, far too high. Short launches in RPBE start each run, seed its spins, and print the charges of r²SCAN+rVV10's orbitals, which they then hold still. Their energies and forces, of which VASP can warn, aren't used.", "search": "Paths were searched with the potential PET-MAD (PET-MAD-S 1.6, learned from r²SCAN without spin), with D3(BJ) added. From 6 choices of reacting atoms it relaxed 224 poses with the bonds half made, tried to climb from 32 of them to saddles, and drove the bonds from 20 other starts, and found 45 paths, repeats included. A second learned potential made 167 further searches for saddles. 8 of the lowest paths were then tried in DFT. The record gives one that runs downhill from the gas if there is one, and otherwise the lowest, preferring those without side reactions. Each saddle has a negative curvature in DFT, and was followed down on both sides. A lower path, or another reaction altogether, may exist.", "clusters": "A value “on a cluster” is the slab's in HSE06-D3(BJ), plus the named method's less HSE06-D3(BJ)'s on H5I3O2SiSn, which is cut from each structure around the reacting atoms, with H on its 4 cut bonds. A gas is its own cluster. Those runs are PySCF's, all-electron and scalar-relativistic (X2C), with density fitting and no counterpoise correction. The functionals are in x2c-TZVPPall with added diffuse functions, and the VV10 and rVV10 terms are evaluated on densities that were converged without them. CCSD(T) is on restricted Hartree–Fock orbitals in x2c-TZVPPall, with a frozen core, and without the empty natural orbitals that MP2 and HSE06 hardly fill. MP2 adds those orbitals and the step to x2c-QZVPPall with diffuse functions, without extrapolating. Whatever the cluster leaves out, such as most of a molecule's binding by dispersion, stays the hybrid's. As a test of the cut, the change from r²SCAN+rVV10 to HSE06-D3(BJ) in the barrier differs by 0.10 eV between cluster and slab, or 7% of that value. In six other cases, ωB97M-V's values on a cluster lay a mean 0.07 eV (6%) from its values on the whole slab in our DFT code, mostly binding more, and 0.19 eV (25%) for one adsorption.", "zero_point_terms": "They are harmonic, from the vibrations of 8 atoms at and around the reacting bonds, with all the others held. Each is for r²SCAN+rVV10's own states, and needn't suit a method whose value is between others. DFT's are from central differences of 0.03 Å, which soften the turning of an X–H, so that a free H₂'s or HF's reads up to about 200i cm⁻¹. "}, "known_errors": ["This sort of step missed our check against measurements. Against 4 measured apparent activation energies, of silanes with silica's OH and of water with Al–CH₃, with zero-point terms added, r²SCAN+rVV10 was off by 0.27 eV on average (31% of their mean size), and too low in 2. On the same structures the error was 0.26 eV (30%) in HSE06-D3(BJ), 0.28 eV (33%) in rev-vdW-DF2, 0.48 eV (56%) in RPBE. Of 5 differences over 0.3 eV between those cases, r²SCAN+rVV10 had the right sign in 3, and was off by 0.45 eV (55%) on average. One reference was measured in supercritical CO₂, and one is our slope through two measured rates. No barrier of a metal precursor, or on a nitride, was checked. As a rough test of energies, one molecule's ligand exchanges in r²SCAN+rVV10 released this share of a whole cycle's measured heat, which includes the film's condensation: 72% for Al₂O₃. These checks, and any counts of repeated searches, are from calculations in our DFT code, another code. On our DFT code's structures for 81 cases, VASP's barriers and energies differed from that code's by a mean 0.016 eV in r²SCAN+rVV10 (1.4% of their mean size), by 0.009 eV or less in HSE06-D3(BJ) and RPBE (under 1%), and by 0.031 eV in rev-vdW-DF2 (3%). In the 38 quickest of 64 cases that were repeated whole, r²SCAN+rVV10's values differed by a median 0.013 eV (1%). But three of those searches ended with another path or site, and had values up to fourfold, or 1.5 eV, apart.", "In 97 random steps of this kind, searched with one potential, a second search with twice the tries found a path more than 0.1 eV lower, or one with no barrier, in 16, where barriers averaged 0.9 eV. Three slower ones hadn't ended, and neither search can find a mechanism that wasn't among its routes.", "In our DFT code, a finer k-mesh moved barriers and reaction energies by under 0.01 eV on average (under 1%), and by 0.17 eV at most.", "Energies are electronic ones, extrapolated to no smearing, with no zero-point, thermal or entropy terms and no spin–orbit coupling. They hold for this slab and coverage, and the slab's size wasn't varied for this case."], "reacting_bonds": {"site_and_mechanism": "at an OH bonded to one Si, with that group's own hydrogen", "bonds_to_form": ["H97–I102", "Sn101–O96"], "bonds_to_break": ["O96–H97"], "bonds_free_to_break_or_stay": ["Sn101–I102"]}, "outcome": "Two saddles were found on the path.", "values": [{"quantity": "barrier", "definition": "The energy of saddle 2 less that of the surface before the step. It's the path's largest rise from a minimum to a later saddle. The path itself starts 0.15 eV above the latter, and no barrier between those two was calculated.", "eV": {"r²SCAN+rVV10": 1.44, "CCSD(T) on a cluster": 1.67, "HSE06-D3(BJ)": 1.64, "rev-vdW-DF2": 1.46, "RPBE": 1.56, "ωB97M-V on a cluster": 1.67}, "agreement": "The slab's 3 methods with dispersion span 0.20 eV, or 14% of r²SCAN+rVV10's value.", "zero_point_term_to_add_eV": {"r²SCAN+rVV10": -0.16}}, {"quantity": "reverse barrier", "definition": "The energy of saddle 2 less that of the path's end. It's the largest such rise on the way back from the path's end.", "eV": {"r²SCAN+rVV10": 0.36, "CCSD(T) on a cluster": 0.63, "HSE06-D3(BJ)": 0.47, "rev-vdW-DF2": 0.38, "RPBE": 0.27, "ωB97M-V on a cluster": 0.6}, "agreement": "The slab's 3 methods with dispersion span 0.11 eV, or 31% of r²SCAN+rVV10's value.", "zero_point_term_to_add_eV": {"r²SCAN+rVV10": -0.04}}, {"quantity": "reaction energy", "definition": "The energy of the products apart less that of the surface before the step. It's negative where the step releases energy. The surface after was relaxed from this path's end, and may not be in its lowest form.", "eV": {"r²SCAN+rVV10": 1.42, "CCSD(T) on a cluster": 1.48, "HSE06-D3(BJ)": 1.65, "rev-vdW-DF2": 1.42, "RPBE": 1.11, "ωB97M-V on a cluster": 1.51}, "agreement": "The slab's 3 methods with dispersion agree on the sign, and span 0.23 eV, or 16% of r²SCAN+rVV10's value. RPBE, without dispersion, has the same sign as r²SCAN+rVV10.", "zero_point_term_to_add_eV": {"r²SCAN+rVV10": -0.16}}, {"quantity": "reaction energy before anything leaves", "definition": "The energy of the path's end less that of the surface before the step.", "eV": {"r²SCAN+rVV10": 1.08, "CCSD(T) on a cluster": 1.04, "HSE06-D3(BJ)": 1.17, "rev-vdW-DF2": 1.08, "RPBE": 1.29, "ωB97M-V on a cluster": 1.07}, "agreement": "The slab's 3 methods with dispersion agree on the sign, and span 0.09 eV, or 8% of r²SCAN+rVV10's value. RPBE, without dispersion, has the same sign as r²SCAN+rVV10.", "zero_point_term_to_add_eV": {"r²SCAN+rVV10": -0.13}}, {"quantity": "desorption energy of what leaves", "definition": "The energy of the products apart less that of the path's end. It includes the surface's relaxation afterwards, and no barrier to it was searched for.", "eV": {"r²SCAN+rVV10": 0.35, "CCSD(T) on a cluster": 0.44, "HSE06-D3(BJ)": 0.47, "rev-vdW-DF2": 0.34, "RPBE": -0.18, "ωB97M-V on a cluster": 0.44}, "agreement": "The slab's 3 methods with dispersion agree on the sign, and span 0.13 eV, or 37% of r²SCAN+rVV10's value. RPBE, without dispersion, has the opposite sign to r²SCAN+rVV10.", "zero_point_term_to_add_eV": {"r²SCAN+rVV10": -0.03}}], "rate_constants": {"about": "log₁₀ of rates in s⁻¹ over one saddle at one site, by harmonic transition-state theory. Each takes its method's energies, and r²SCAN+rVV10's quantum vibrations of the atoms that the zero-point terms cover, with those under 50 cm⁻¹ raised to that. The spread is that of the methods with dispersion. It isn't the whole error, since tunnelling, other paths, anharmonic motion and the other atoms' entropy are left out. None is given where a barrier is too low for the theory, or from a molecule that the method binds by under 3kT. They haven't been checked against measurements, and aren't rates of growth or etching.", "tables": [{"of": "From the surface before the step over saddle 2.", "rates": [{"celsius": 100, "log10_per_second": {"r²SCAN+rVV10": -4.7, "CCSD(T) on a cluster": -7.8, "HSE06-D3(BJ)": -7.4, "rev-vdW-DF2": -5.0, "RPBE": -6.3, "ωB97M-V on a cluster": -7.8}, "spread_in_decades": 3.1}, {"celsius": 200, "log10_per_second": {"r²SCAN+rVV10": -1.0, "CCSD(T) on a cluster": -3.5, "HSE06-D3(BJ)": -3.2, "rev-vdW-DF2": -1.3, "RPBE": -2.3, "ωB97M-V on a cluster": -3.5}, "spread_in_decades": 2.5}, {"celsius": 300, "log10_per_second": {"r²SCAN+rVV10": 1.4, "CCSD(T) on a cluster": -0.7, "HSE06-D3(BJ)": -0.4, "rev-vdW-DF2": 1.2, "RPBE": 0.3, "ωB97M-V on a cluster": -0.7}, "spread_in_decades": 2.1}, {"celsius": 400, "log10_per_second": {"r²SCAN+rVV10": 3.1, "CCSD(T) on a cluster": 1.3, "HSE06-D3(BJ)": 1.5, "rev-vdW-DF2": 2.9, "RPBE": 2.1, "ωB97M-V on a cluster": 1.3}, "spread_in_decades": 1.8}]}, {"of": "Backwards from the path's end over saddle 2. The molecule can desorb instead, so this doesn't rank gases by how readily they react.", "rates": [{"celsius": 100, "log10_per_second": {"r²SCAN+rVV10": 7.8, "CCSD(T) on a cluster": 4.1, "HSE06-D3(BJ)": 6.3, "rev-vdW-DF2": 7.5, "RPBE": null, "ωB97M-V on a cluster": 4.6}, "spread_in_decades": 3.7}, {"celsius": 200, "log10_per_second": {"r²SCAN+rVV10": 8.7, "CCSD(T) on a cluster": 5.8, "HSE06-D3(BJ)": 7.5, "rev-vdW-DF2": 8.4, "RPBE": null, "ωB97M-V on a cluster": 6.1}, "spread_in_decades": 2.9}, {"celsius": 300, "log10_per_second": {"r²SCAN+rVV10": 9.2, "CCSD(T) on a cluster": 6.9, "HSE06-D3(BJ)": 8.3, "rev-vdW-DF2": 9.1, "RPBE": null, "ωB97M-V on a cluster": 7.2}, "spread_in_decades": 2.3}, {"celsius": 400, "log10_per_second": {"r²SCAN+rVV10": 9.7, "CCSD(T) on a cluster": 7.7, "HSE06-D3(BJ)": 8.8, "rev-vdW-DF2": 9.5, "RPBE": null, "ωB97M-V on a cluster": 7.9}, "spread_in_decades": 2.0}]}]}, "notes": ["A separate search over sites and conformers found no product of this equation alone that lies more than 0.05 eV below this path's.", "HSE06-D3(BJ)'s exact exchange is on VASP's coarser grid (PRECFOCK = Fast). "], "states": {"about": "All of these are r²SCAN+rVV10's, unless a key names another method. An atom's number is its place in the cell, and a bonded neighbour is any atom within about 1.3 times the sum of the covalent radii, which at a saddle can be a mere contact. Energies count from the surface before the step, with any arriving gas far away. An imaginary wavenumber is from DFT's curvature along a direction that the optimiser's model gave, so its size is roughly a lower limit. Stiff vibrations are the harmonic ones above 1300 cm⁻¹, of the atoms around the reacting bonds alone. A slab's gap and edges are those of the whole thin slab at its k-points, surface states and underside included, so they aren't the material's own. Where a molecule has no bound empty level, its LUMO is a state of its box. The dipole is the whole cell's, and is positive where its positive end is on top. Bader's charges are from VASP's smooth valence density, in basins that critic2 found, and in tests lay up to 0.23 e from those of our DFT code (about 6% of Si's, and 10% of H's). ", "in_order": [{"state": "the surface before the step", "is": "a minimum", "energy_eV": 0.0, "lengths_Å": {"H97–I102": 5.23, "Sn101–O96": 4.36, "O96–H97": 0.97, "Sn101–I102": 2.65}, "stiff_vibrations_per_cm": [3604], "bonded_neighbours_Å": {"O96": "H97 0.97, Si72 1.63", "H97": "O96 0.97", "Sn101": "O100 1.98, I104 2.65, I102 2.65, I103 2.68", "I102": "Sn101 2.65"}, "bader_charges_e": {"O96": -1.47, "H97": 0.68, "Sn101": 1.55, "I102": -0.27}, "gap_eV": {"r²SCAN+rVV10": 3.04, "HSE06-D3(BJ)": 3.74}, "band_edges_from_the_vacuum_eV": {"r²SCAN+rVV10": {"highest_filled": -7.32, "lowest_empty": -4.28}, "HSE06-D3(BJ)": {"highest_filled": -7.79, "lowest_empty": -4.05}}, "dipole_e_Å": -0.24}, {"state": "the path's start", "is": "a minimum", "energy_eV": 0.15, "lengths_Å": {"H97–I102": 3.85, "Sn101–O96": 3.42, "O96–H97": 0.97, "Sn101–I102": 2.71}}, {"state": "saddle 1", "is": "a saddle", "energy_eV": 0.39, "lengths_Å": {"H97–I102": 3.37, "Sn101–O96": 2.7, "O96–H97": 0.99, "Sn101–I102": 2.74}, "angles_deg": {"O96–H97–I102": 96, "Sn101–I102–H97": 63, "H97–O96–Sn101": 113, "I102–Sn101–O96": 83}, "stiff_vibrations_per_cm": [3281], "bonded_neighbours_Å": {"O96": "H97 0.99, Si72 1.63", "H97": "O96 0.99", "Sn101": "O100 1.97, I104 2.66, I103 2.72, I102 2.74", "I102": "Sn101 2.74"}, "bader_charges_e": {"O96": -1.51, "H97": 0.7, "Sn101": 1.65, "I102": -0.32}, "gap_eV": {"r²SCAN+rVV10": 2.56, "HSE06-D3(BJ)": 3.26}, "dipole_e_Å": -0.41}, {"state": "intermediate 1", "is": "a minimum", "energy_eV": 0.36, "lengths_Å": {"H97–I102": 3.23, "Sn101–O96": 2.34, "O96–H97": 1.0, "Sn101–I102": 2.78}}, {"state": "saddle 2", "is": "a saddle", "energy_eV": 1.44, "lengths_Å": {"H97–I102": 1.79, "Sn101–O96": 2.03, "O96–H97": 1.37, "Sn101–I102": 3.82}, "angles_deg": {"O96–H97–I102": 165, "Sn101–I102–H97": 38, "H97–O96–Sn101": 101, "I102–Sn101–O96": 55}, "imaginary_wavenumber_per_cm": 364, "bonded_neighbours_Å": {"O96": "Si72 1.66, Sn101 2.03", "H97": "I102 1.79", "Sn101": "O100 1.97, O96 2.03, I103 2.64, I104 2.65", "I102": "H97 1.79"}, "bader_charges_e": {"O96": -1.38, "H97": 0.29, "Sn101": 1.83, "I102": -0.35}, "gap_eV": {"r²SCAN+rVV10": 2.19, "HSE06-D3(BJ)": 2.88}, "dipole_e_Å": -0.4}, {"state": "the path's end", "is": "a minimum", "energy_eV": 1.08, "lengths_Å": {"H97–I102": 1.63, "Sn101–O96": 1.99, "O96–H97": 3.23, "Sn101–I102": 5.56}, "stiff_vibrations_per_cm": [2216], "bonded_neighbours_Å": {"O96": "Si72 1.63, Sn101 1.99", "H97": "I102 1.63", "Sn101": "O100 1.96, O96 1.99, I103 2.64, I104 2.65", "I102": "H97 1.63"}, "bader_charges_e": {"O96": -1.44, "H97": 0.02, "Sn101": 1.86, "I102": 0.0}, "gap_eV": {"r²SCAN+rVV10": 2.44, "HSE06-D3(BJ)": 3.16}, "dipole_e_Å": -0.22}, {"state": "the surface after the step", "is": "a minimum", "lengths_Å": {"Sn101–O96": 1.99}, "bonded_neighbours_Å": {"O96": "Si72 1.64, Sn101 1.99", "Sn101": "O100 1.96, O96 1.99, I103 2.64, I104 2.65"}, "bader_charges_e": {"O96": -1.43, "Sn101": 1.85}, "gap_eV": {"r²SCAN+rVV10": 3.38, "HSE06-D3(BJ)": 4.12}, "band_edges_from_the_vacuum_eV": {"r²SCAN+rVV10": {"highest_filled": -7.43, "lowest_empty": -4.04}, "HSE06-D3(BJ)": {"highest_filled": -7.92, "lowest_empty": -3.8}}, "dipole_e_Å": -0.19}, {"state": "the leaving gas", "is": "a molecule of HI", "lengths_Å": {"H97–I102": 1.61}, "stiff_vibrations_per_cm": [2341], "bonded_neighbours_Å": {"H97": "I102 1.61", "I102": "H97 1.61"}, "bader_charges_e": {"H97": -0.04, "I102": 0.04}, "homo_lumo_gap_eV": {"r²SCAN+rVV10": 5.61, "HSE06-D3(BJ)": 6.2}}]}, "structures": {"about": "Positions in Å of the reacting groups and the atoms that hold them, with the vacuum along +z. The slab is periodic in its plane, so two bonded atoms may be printed a cell apart. The minima and saddles are r²SCAN+rVV10's.", "the path's start": "Si72 8.24 6.43 14.74; O96 8.41 5.13 15.66; H97 7.76 4.42 15.75; O100 11.37 5.30 15.81; Sn101 11.13 5.26 17.75; I102 10.07 2.86 18.40; I103 13.60 5.30 18.72; I104 9.62 7.26 18.63", "saddle 1": "Si72 8.24 6.51 14.76; O96 8.44 5.23 15.77; H97 7.81 4.48 15.80; O100 11.22 5.25 15.67; Sn101 10.51 4.97 17.48; I102 8.73 3.41 18.86; I103 12.71 3.52 18.12; I104 10.25 7.38 18.58", "saddle 2": "Si72 8.21 6.65 14.72; O96 8.19 5.40 15.80; H97 7.07 5.35 16.59; O100 11.12 5.36 15.89; Sn101 9.65 5.20 17.19; I102 5.90 5.12 17.93; I103 10.07 2.94 18.49; I104 9.64 7.37 18.71", "the path's end": "Si72 8.23 6.54 14.74; O96 8.28 5.25 15.74; H97 5.30 6.45 15.36; O100 11.23 5.40 15.93; Sn101 9.70 5.16 17.13; I102 4.44 5.07 15.32; I103 10.01 2.87 18.42; I104 9.37 7.21 18.77"}, "run_times": ["search for the lowest product with the learned potential PET-MAD and D3(BJ), 2 runs (104 to 106 atoms): 314 to 472 s each on 16 vCPUs (Intel Xeon).", "first guesses at the step's saddles with the learned potential PET-MAD and D3(BJ), 2 runs (104 to 106 atoms): 399 to 611 s each on 16 vCPUs (AMD EPYC, Intel Xeon).", "relaxations with a learned potential, and not DFT, 2 runs (102 to 104 atoms): 15 to 48 s each on one shared H100.", "checks of the proposed structures with the learned potential PET-MAD and D3(BJ), 3 runs (104 to 106 atoms): 33 to 99 s each on 8 vCPUs (AMD EPYC, Intel Xeon).", "search for the step's paths with the learned potential PET-MAD and D3(BJ) (104 atoms): 3,560 s on 16 vCPUs (AMD EPYC).", "searches for saddles and their ends with a learned potential, and not DFT, 3 runs (104 atoms): 27 to 150 s each on one shared H100.", "single points of a molecule or a capped cluster in HSE06-D3(BJ), ωB97M-V, r²SCAN+rVV10, in a triple-zeta basis, in PySCF, 6 runs (2 to 12 atoms): 11 to 216 s each on 8 vCPUs (Intel Xeon).", "CCSD(T) of a molecule or a capped cluster in a triple-zeta basis, with MP2 in a quadruple-zeta one, in PySCF, 5 runs (10 to 12 atoms): 903 to 2,460 s each on 16 vCPUs (AMD EPYC, Intel Xeon).", "CCSD(T) of a molecule or a capped cluster in a triple-zeta basis, with MP2 in a quadruple-zeta one, in PySCF (2 atoms): 11 s on 8 vCPUs (Intel Xeon)."]}